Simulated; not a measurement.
{"formula": "Ba5Al2Se8", "space_group": "Cmce", "property": "effective masses", "method": {"name": "r²SCAN+rVV10 without spin–orbit coupling or phonons, as the bare bands' conductivity masses, averaged over each edge's carriers at 300 K", "program": "The DFT code and BoltzTraP2 26.3.1", "known_error": "In our tests against HSE06 with spin–orbit coupling, r²SCAN's mean masses were 8% off for the electrons of 12 semiconductors and 13% off for the holes of nine, which were mostly too light."}, "notes": ["A carrier's mass is the harmonic mean over directions.", "The distance to the next band is the least at one k-point, among the states within 0.1 eV of the edge.", "Coordinates of k are in the reciprocal axes of the conventional cell.", "The remaining notes are on the crystal's structure and ground state.", "The gap in r²SCAN+rVV10 is typically 20 to 30% too narrow, by our tests."], "caution": "Some of these results are doubtful; see the notes after them.", "structure": {"cell": {"a": 23.419, "b": 12.493, "c": 12.248}, "sites": [["Ba", "8e", 0.25, 0.2447, 0.25], ["Ba", "16g", 0.0971, 0.1581, 0.5054], ["Ba", "16g", 0.1007, 0.0055, 0.8444], ["Al", "8d", 0.2501, 0, 0], ["Al", "8f", 0, 0.1854, 0.2306], ["Se", "8f", 0, 0.0251, 0.3472], ["Se", "8f", 0, 0.146, 0.0347], ["Se", "16g", 0.0926, 0.246, 0.7574], ["Se", "16g", 0.187, 0.0005, 0.651], ["Se", "16g", 0.188, 0.1505, 0.0032]], "relaxed_in": "r²SCAN+rVV10", "starting_structure": "a calculated one from the Materials Cloud three-dimensional crystals database, as copied in the data set Massive Atomic Diversity"}, "values": {"electron_mass_mₑ": 0.94, "electron_masses_by_direction_mₑ": {"along b": 0.63, "along c": 0.72, "along a": 4.5}, "electron_density_of_states_mass_mₑ": 1.0, "effective_density_of_conduction_states_at_300_K_per_cm3": 2.6e+19, "conduction_bottom_at": "zone-boundary point k = (1, 0, 0)", "distance_to_the_next_conduction_band_eV": 0.23, "hole_mass_mₑ": 1.8, "hole_masses_by_direction_mₑ": {"along c": 0.69, "along a": 5.1, "along b": 16}, "hole_density_of_states_mass_mₑ": 2.8, "effective_density_of_valence_states_at_300_K_per_cm3": 1.2e+20, "valence_top_at": "zone-boundary point k = (1, 0, 0)", "distance_to_the_next_valence_band_eV": 0.0}, "ground_state": {"method": "r²SCAN+rVV10", "program": "dft", "energy_above_hull_meV_per_atom": 0, "magnetic_order": "none"}, "notes_on_the_results": {"notes": ["With spin–orbit coupling the valence top is at Γ, so the holes' masses may differ from these."]}, "run_times": {"this_property": ["r²SCAN+rVV10 single point with band energies, 6 runs (60 atoms, 6 k-points): from 54 s (bands at 12 k-points) to 18 min (bands at 320 k-points) on 16 vCPUs (Intel Xeon), summing to 50 min.", "BoltzTraP2, band interpolation and Boltzmann transport (60 atoms, 18 bands, 329 irreducible k-points): 4 s on 4 vCPUs (AMD EPYC).", "Together these used 13 vCPU-hours."]}}